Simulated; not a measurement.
{"formula": "CuCrHfS4", "space_group": "Imma", "property": "altermagnetism and spin splitting", "method": {"name": "r²SCAN", "program": "dft", "known_error": "Its classing of a given order agreed with a second analysis for all 137 antiferromagnets in our tests, so it is as sure as the calculated order and structure."}, "notes": ["The values leave out spin–orbit coupling.", "The remaining notes are on the crystal's structure and ground state.", "r²SCAN can choose the wrong magnetic order, or give one to a crystal that really has none."], "caution": "The crystal's structure or ground state is in some doubt; see the notes after the results.", "structure": {"cell": {"a": 7.211, "b": 7.183, "c": 10.086}, "sites": [["Cu", "4e", 0, 0.25, 0.6201], ["Cr", "4a", 0, 0, 0], ["Hf", "4c", 0.25, 0.25, 0.25], ["S", "8h", 0, 0.0028, 0.2425], ["S", "8i", 0.2301, 0.25, 0.9995]], "relaxed_in": "r²SCAN", "starting_structure": "a calculated one from the Materials Project"}, "values": {"is_altermagnet": false, "largest_spin_moment_within_a_sphere_μB": 2.76, "best_other_order_less_best_altermagnet_meV_per_magnetic_atom": -28}, "ground_state": {"method": "r²SCAN", "program": "dft", "energy_above_hull_meV_per_atom": 0, "magnetic_order": "antiferromagnetic"}, "notes_on_the_results": {"notes": ["In the calculated order, spins are parallel out to 3.59 Å, and opposed in all of the Cr–Cr pairs at 6.20 Å and in all at 7.16 Å. The real crystal's pattern can be another.", "It isn't an altermagnet, since a translation takes one spin's atoms to the other's, which makes the two spins' bands the same at every k-point. Of the orders that were searched, the best altermagnet lies 28 meV per Cr higher. That compares the best order of each sort on the structure and k-points of the search's rougher runs, and so leaves out what each gains by relaxing.", "The remaining notes are on the crystal's structure and ground state.", "Without a U, the gap in r²SCAN of a compound with moments on an open d shell can be several times too narrow."]}}